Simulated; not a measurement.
{"formula": "PdCr3Te8", "space_group": "R-3m", "property": "electric field gradients and quadrupole couplings", "method": {"name": "r²SCAN+rVV10", "program": "our DFT code", "known_error": "In our tests on 74 crystals, none a known magnet or with a U, 83 quadrupole couplings lay typically 10% from the measured ones, but small ones can be far off, and in four salts with nearly degenerate d orbitals Fe's Mössbauer splittings were mostly 1.6 to 3 times too large."}, "notes": ["The gradients are for atoms at rest. Vzz is the tensor's principal value of largest size. A coupling is the size of eQVzz/h, for the isotope's tabulated quadrupole moment Q (Stone, IAEA, INDC(NDS)-0833, 2021). A site's number counts its element's sites in the structure's order.", "Spin–orbit coupling is left out, which can move the gradients at and beside Te. In our tests it moved some heavy elements' by next to nothing, and Bi's in Bi₂Se₃ by over half.", "The gradient at Pd is what is left of large parts that cancel. In our repeats of gradients over 0.3 × 10²¹ V/m² that passed our other checks, our DFT code's and VASP's sizes differed by over a quarter at 3 of 36 sites of Pd and 12 of 55 of Pt.", "The gradients are those of the magnetic state, whose order, uneven filling of the orbitals or slight distortion can give a site a gradient or an asymmetry that the structure's symmetry forbids. Where it makes a site's atoms differ, the largest is given. An NQR line leaves out the hyperfine field of that order, which would split it.", "The remaining notes are on the crystal's structure and ground state.", "r²SCAN+rVV10 can give a metal moments that are too large, or that the real one lacks, and can choose the wrong order."], "caution": "Some of these results are doubtful; see the notes after them.", "values": {"sites": {"Pd": {"Vzz_1e21_V_per_m2": -0.17, "asymmetry": 0.0, "isotope": "105Pd", "quadrupole_coupling_size_MHz": 2.66, "highest_NQR_line_MHz": 0.799}, "Cr": {"Vzz_1e21_V_per_m2": -0.45, "asymmetry": 0.28, "Vzz_axis": "at 63° to its shortest bond (to Te)", "isotope": "53Cr", "quadrupole_coupling_size_MHz": 1.64, "highest_NQR_line_MHz": 0.83}, "Te1": {"Vzz_1e21_V_per_m2": -11.0, "asymmetry": 0.0}, "Te2": {"Vzz_1e21_V_per_m2": 31.3, "asymmetry": 0.37}}}, "structure": {"cell": {"a": 7.603, "c": 19.124}, "sites": [["Pd", "3a", 0, 0, 0], ["Cr", "9e", 0.5, 0, 0], ["Te", "6c", 0, 0, 0.251], ["Te", "18h", 0.1661, 0.8339, 0.5847]], "relaxed_in": "r²SCAN+rVV10", "starting_structure": "a calculated one from the Alexandria database"}, "ground_state": {"method": "r²SCAN+rVV10", "program": "our DFT code", "energy_above_hull_meV_per_atom": 43, "magnetic_order": "ferromagnetic"}, "notes_on_the_results": {"notes": ["By Löwdin's projections, Cr's d orbitals hold 4.94 electrons, and dxy + dx²−y² − (dxz + dyz)/2 − dz² is 0.00, with z along the axis of Vzz. These counts move charge from anions to cations, so they compare only between sites with like neighbours, and to about 0.03 electron. A positive imbalance makes Vzz more positive, but uneven p orbitals, which aren't counted, often outweigh it.", "At Pd, Te1 and Te2, a coarser mesh of k-points may change the gradient by up to a quarter, or by 0.04 × 10²¹ V/m² where it is small."]}, "run_times": {"this_property": ["Our DFT code, r²SCAN+rVV10 single point with electric field gradients, 2 runs (12 atoms, spin-polarised): 28 s (7×7×7 k-mesh) and 41 s (9×9×9 k-mesh) on 16 vCPUs (AMD EPYC).", "Our DFT code, r²SCAN+rVV10 single point (12 atoms, 400 k-points, spin-polarised): 35 s on 16 vCPUs (AMD EPYC).", "Together these used 28 vCPU-minutes."]}}